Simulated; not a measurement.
{"material": "amorphous SiO₂/largely crystalline HfO₂ with an oxide layer of 50% In and 50% Zr", "family": "dipole layers between amorphous silica and largely crystalline hafnia", "design": {"dopant": "Zr", "codopant": "In", "share": 50}, "added_cations_1e14_per_cm2": {"In": 3.63, "Zr": 3.63}, "method": "Learned potentials made this structure. NEP89 quenched the two films, and PET-MAD relaxed them, and then, with every mass set to 25 u, melted the middle of the stack at 5000 K, held it at 3200 K for 4.5 ps, cooled it to 1400 K in 9 ps and then to 100 K, and relaxed it. r²SCAN at 500 eV (PAW, Γ point, dipole correction) then relaxed it for up to 12 steps, towards 0.12 eV/Å. Atoms tagged 0 stayed where the potentials put them, and those tagged 2 moved as one body. The undoped stacks' and crystalline oxides' values were calculated beforehand in the DFT code, with the same PAW files. A threshold shift is the vacuum step of a blank, which is the same stack with a layer of HfO₂, less this stack's.", "check_against_measurements": "This method missed its check: for six elements, differences between mean shifts were 0.32 V off, where 0.25 was allowed and predicting no change gives 0.44. That supports a large change's direction, and not its size. The other quantities are unchecked. No measured shift was compared for In. No measured shift was compared for Zr.", "limits": "There is no silicon channel, gate metal or fixed charge, and the layer was put at the interface by hand. The potentials have no explicit long-range electrostatics. PET-MAD's energies favour large dipoles more than r²SCAN's do, so it probably exaggerates differences between layers. The slab's free faces can set its gap. The melt's height is fixed by an assumed volume for each oxide, which the added thickness mostly repeats.", "note": "This is one small glass. Its step scatters from glass to glass by 0.6 to 1.2 V, depending on the layer, so only the mean of many is a prediction. A state's shares are as the DFT code divides it among the atoms, and another division would give other shares.", "zero_of_the_shifts": "The blank only adds HfO₂ to HfO₂, which should shift nothing, yet its vacuum step lies 0.26 ± 0.05 V from that of the stack with no layer, for an unknown cause. So the zero of these shifts is unsure by about that much, and those from the blank were mostly more negative than the measured ones. This layer's mean shift is negative from the blank and positive from the stack with no layer, so the calculation doesn't show which way it moves a threshold.", "threshold_shift_of_all_cells_V": {"mean": -0.121, "standard_error": 0.066, "cells": 128, "mean_from_the_stack_with_no_layer": 0.144}, "r2SCAN": {"vacuum_step_hafnia_less_silica_eV": -1.451, "slab_gap_eV": 3.226, "highest_filled_state_shares": {"O": 0.95, "Si": 0.0, "Hf": 0.02, "Zr": 0.01, "In": 0.02}, "lowest_empty_state_shares": {"O": 0.46, "Si": 0.01, "Hf": 0.02, "Zr": 0.05, "In": 0.47}, "threshold_shift_V": 0.485, "largest_force_left_eV_per_angstrom": 0.111, "dopants": {"In": {"effective_coordination_number": 5.31, "oxygen_bond_angstrom": 2.138, "share_of_its_oxygens_on_Si": 0.11, "share_of_its_oxygens_on_Hf": 0.78}, "Zr": {"effective_coordination_number": 4.47, "oxygen_bond_angstrom": 2.029, "share_of_its_oxygens_on_Si": 0.63, "share_of_its_oxygens_on_Hf": 0.32}}, "Si_O_Si_bridges": 41, "oxygens_on_one_Si": 14, "O_O_bonds": 0}, "HSE06_on_that_structure": {"vacuum_step_hafnia_less_silica_eV": -1.54, "slab_gap_eV": 4.317}, "structure_from_the_learned_potentials": {"cell_angstrom": [10.5, 10.5, 29.0], "elements": "O Si Si Si O O O Si O O O O O O O Si O O Si Si O O Si O O Si O O Si O Si O Si O Si O O O Si O O O O O Si Si O O O Si O O O O Si O O Si O O O O O Si O Si O Si Si Si O O O O Hf O O O Hf Hf O Hf O Hf Hf O O Hf O O O O Hf O O O O Hf Hf O O O Hf O O Hf O O O O Hf O Hf Hf O O Hf Hf Hf O O O O O O O O O Hf O O Hf Hf Hf Hf O O O O Hf O O O O Zr Zr O In O In O O In O O O O O O O Zr O O In O Zr", "tags": "0001010110010101001110110111000101111000000100001001010101111010110001011212121111122222121211121222222211212221121212112122121111212212112221111111111111111111111111", "positions_angstrom": [[7.743, 0.365, 5.482], [9.655, 6.299, 8.1], [7.18, 1.645, 6.357], [8.731, 7.322, 10.965], [1.966, 5.513, 5.684], [2.76, 3.916, 9.615], [10.245, 7.582, 7.315], [2.019, 9.082, 10.185], [1.119, 10.294, 10.762], [6.762, 8.245, 5.287], [7.498, 1.3, 7.935], [7.103, 10.278, 10.079], [8.402, 5.485, 7.45], [8.248, 0.472, 12.495], [0.429, 5.288, 8.022], [3.06, 2.895, 15.439], [3.124, 0.401, 6.708], [3.268, 7.054, 7.446], [2.992, 8.357, 14.909], [1.83, 3.78, 10.926], [5.106, 10.072, 12.763], [9.973, 4.476, 5.73], [5.586, 6.46, 11.094], [5.218, 5.081, 11.814], [5.882, 6.712, 7.275], [0.881, 6.484, 11.596], [8.978, 8.905, 11.008], [1.612, 2.449, 14.89], [1.796, 0.036, 7.578], [5.55, 1.588, 6.157], [4.544, 6.226, 8.033], [1.352, 7.651, 10.53], [3.195, 3.532, 8.124], [9.148, 6.731, 9.538], [8.175, 10.392, 14.022], [9.42, 0.921, 10.16], [9.539, 10.43, 14.933], [1.057, 1.199, 8.472], [6.973, 10.341, 8.484], [4.412, 6.795, 5.148], [4.245, 4.676, 7.65], [9.366, 8.758, 5.296], [4.045, 2.17, 8.233], [7.176, 6.872, 11.237], [7.913, 9.271, 5.876], [8.308, 4.665, 6.053], [7.144, 5.593, 5.249], [2.264, 9.379, 8.624], [7.001, 0.597, 14.915], [2.872, 6.86, 5.868], [5.365, 10.351, 8.126], [4.924, 6.529, 9.606], [7.734, 9.245, 7.525], [3.494, 9.244, 10.814], [6.051, 6.814, 5.663], [0.961, 2.426, 10.832], [7.751, 3.126, 6.027], [8.454, 10.421, 10.986], [1.986, 6.411, 12.759], [3.588, 4.384, 14.969], [3.756, 6.922, 14.821], [1.903, 3.441, 7.112], [9.298, 7.496, 15.971], [0.908, 4.65, 6.59], [0.806, 5.036, 10.887], [4.068, 8.95, 12.264], [0.64, 10.018, 6.607], [0.274, 8.526, 6.116], [4.538, 0.976, 7.275], [0.526, 1.115, 10.029], [1.712, 7.989, 5.478], [4.045, 9.375, 15.631], [8.741, 0.511, 20.045], [2.198, 5.783, 22.031], [9.987, 2.228, 19.657], [10.171, 2.288, 21.824], [6.054, 7.523, 20.04], [2.199, 9.283, 22.034], [4.84, 2.33, 19.752], [4.612, 5.739, 19.719], [1.15, 2.258, 18.541], [9.885, 5.838, 19.764], [0.641, 9.063, 18.214], [3.664, 9.282, 23.431], [6.329, 0.539, 22.329], [7.444, 2.29, 22.032], [4.916, 5.788, 21.847], [6.329, 7.537, 22.33], [0.952, 0.448, 16.597], [4.959, 0.536, 23.804], [9.041, 1.724, 17.822], [7.774, 4.039, 23.848], [9.832, 9.21, 19.785], [6.039, 4.087, 20.229], [0.847, 4.227, 20.109], [7.441, 9.288, 22.034], [3.139, 2.963, 17.063], [3.664, 2.282, 23.431], [8.921, 2.287, 23.412], [10.213, 7.537, 23.779], [7.773, 0.54, 23.847], [10.17, 5.786, 21.824], [3.663, 5.782, 23.429], [4.916, 9.288, 21.848], [0.722, 7.505, 20.232], [1.915, 0.328, 18.405], [2.516, 7.532, 23.848], [6.199, 2.206, 18.225], [2.516, 4.032, 23.847], [4.96, 7.534, 23.804], [1.084, 0.532, 22.312], [3.282, 5.83, 17.849], [9.631, 5.453, 16.486], [1.084, 4.032, 22.309], [3.593, 0.786, 19.534], [2.516, 0.532, 23.852], [7.429, 0.538, 18.527], [8.921, 5.786, 23.412], [1.926, 4.15, 18.249], [0.43, 3.938, 16.654], [10.214, 4.034, 23.78], [8.885, 3.934, 19.719], [10.212, 0.537, 23.78], [4.96, 4.036, 23.806], [3.595, 7.462, 20.024], [4.917, 2.289, 21.848], [6.071, 0.55, 20.218], [8.604, 9.321, 17.94], [4.657, 9.303, 19.681], [8.95, 5.518, 14.539], [2.199, 2.281, 22.034], [7.232, 7.643, 18.341], [1.084, 7.533, 22.31], [8.92, 9.286, 23.412], [10.389, 9.175, 16.294], [7.443, 5.788, 22.032], [9.061, 2.485, 14.417], [8.537, 5.994, 18.137], [7.774, 7.537, 23.846], [6.329, 4.038, 22.33], [10.169, 9.287, 21.824], [0.617, 5.956, 18.074], [0.81, 0.348, 20.129], [3.211, 9.24, 18.24], [10.375, 2.095, 15.851], [7.632, 7.072, 14.722], [5.877, 5.678, 18.098], [7.274, 4.052, 18.417], [8.122, 4.078, 16.553], [2.096, 7.483, 18.534], [7.744, 8.821, 13.841], [6.574, 7.394, 16.346], [7.626, 3.843, 14.532], [9.82, 6.772, 12.046], [3.545, 3.935, 19.616], [6.084, 9.431, 18.245], [2.741, 3.851, 12.25], [1.559, 8.275, 15.653], [2.871, 8.925, 13.374], [8.672, 7.594, 19.954], [3.666, 5.365, 13.145], [6.205, 5.343, 14.558], [4.208, 1.89, 14.878], [4.829, 5.831, 16.239], [4.777, 7.468, 12.154], [5.078, 0.208, 14.626]]}, "structure_after_r2SCAN": {"cell_angstrom": [10.5, 10.5, 29.0], "elements": "O Si Si Si O O O Si O O O O O O O Si O O Si Si O O Si O O Si O O Si O Si O Si O Si O O O Si O O O O O Si Si O O O Si O O O O Si O O Si O O O O O Si O Si O Si Si Si O O O O Hf O O O Hf Hf O Hf O Hf Hf O O Hf O O O O Hf O O O O Hf Hf O O O Hf O O Hf O O O O Hf O Hf Hf O O Hf Hf Hf O O O O O O O O O Hf O O Hf Hf Hf Hf O O O O Hf O O O O Zr Zr O In O In O O In O O O O O O O Zr O O In O Zr", "tags": "0001010110010101001110110111000101111000000100001001010101111010110001011212121111122222121211121222222211212221121212112122121111212212112221111111111111111111111111", "positions_angstrom": [[7.743, 0.365, 5.482], [9.655, 6.299, 8.1], [7.18, 1.645, 6.357], [8.756, 7.283, 10.97], [1.966, 5.513, 5.684], [2.747, 3.922, 9.606], [10.245, 7.582, 7.315], [2.052, 9.104, 10.197], [1.202, 10.348, 10.784], [6.762, 8.245, 5.287], [7.498, 1.3, 7.935], [7.115, 10.268, 10.077], [8.402, 5.485, 7.45], [8.304, 0.346, 12.504], [0.429, 5.288, 8.022], [3.225, 2.767, 15.314], [3.124, 0.401, 6.708], [3.268, 7.054, 7.446], [3.16, 8.274, 14.905], [1.818, 3.797, 10.914], [5.265, 9.967, 12.698], [9.973, 4.476, 5.73], [5.625, 6.386, 11.071], [5.256, 5.012, 11.798], [5.882, 6.712, 7.275], [0.91, 6.51, 11.632], [9.007, 8.86, 10.934], [1.806, 2.229, 14.767], [1.796, 0.036, 7.578], [5.55, 1.588, 6.157], [4.544, 6.226, 8.033], [1.365, 7.692, 10.579], [3.195, 3.532, 8.124], [9.187, 6.67, 9.561], [8.297, 10.191, 14.005], [9.444, 0.879, 10.159], [9.682, 10.213, 14.886], [1.057, 1.199, 8.472], [6.973, 10.341, 8.484], [4.412, 6.795, 5.148], [4.245, 4.676, 7.65], [9.366, 8.758, 5.296], [4.045, 2.17, 8.233], [7.208, 6.811, 11.225], [7.913, 9.271, 5.876], [8.308, 4.665, 6.053], [7.144, 5.593, 5.249], [2.264, 9.379, 8.624], [7.136, 0.38, 14.936], [2.872, 6.86, 5.868], [5.365, 10.351, 8.126], [4.933, 6.497, 9.602], [7.734, 9.245, 7.525], [3.543, 9.218, 10.802], [6.051, 6.814, 5.663], [0.91, 2.47, 10.809], [7.751, 3.126, 6.027], [8.477, 10.37, 10.969], [2.017, 6.41, 12.793], [3.634, 4.321, 14.922], [3.965, 6.861, 14.793], [1.903, 3.441, 7.112], [9.499, 7.251, 15.902], [0.908, 4.65, 6.59], [0.828, 5.076, 10.901], [4.165, 8.893, 12.227], [0.64, 10.018, 6.607], [0.274, 8.526, 6.116], [4.538, 0.976, 7.275], [0.541, 1.126, 10.032], [1.712, 7.989, 5.478], [4.168, 9.347, 15.619], [8.907, 0.254, 20.001], [2.355, 5.518, 21.981], [10.165, 1.976, 19.592], [10.328, 2.022, 21.775], [6.227, 7.242, 20.009], [2.356, 9.018, 21.984], [5.016, 2.069, 19.706], [4.787, 5.492, 19.669], [1.36, 2.006, 18.513], [10.063, 5.57, 19.709], [0.813, 8.818, 18.159], [3.821, 9.017, 23.382], [6.486, 0.274, 22.28], [7.601, 2.025, 21.982], [5.073, 5.523, 21.797], [6.486, 7.272, 22.28], [1.112, 0.219, 16.543], [5.116, 0.271, 23.754], [9.217, 1.476, 17.789], [7.932, 3.774, 23.798], [10.003, 8.958, 19.737], [6.209, 3.828, 20.174], [1.017, 3.976, 20.051], [7.598, 9.024, 21.985], [3.301, 2.754, 16.936], [3.821, 2.017, 23.382], [9.078, 2.022, 23.362], [10.37, 7.272, 23.729], [7.93, 0.275, 23.797], [10.327, 5.521, 21.774], [3.82, 5.517, 23.379], [5.073, 9.022, 21.798], [0.895, 7.247, 20.176], [2.086, 0.079, 18.349], [2.673, 7.266, 23.798], [6.37, 1.938, 18.171], [2.673, 3.767, 23.797], [5.117, 7.268, 23.755], [1.242, 0.267, 22.262], [3.474, 5.59, 17.794], [9.803, 5.202, 16.417], [1.241, 3.767, 22.26], [3.769, 0.529, 19.464], [2.673, 0.267, 23.802], [7.608, 0.276, 18.48], [9.078, 5.521, 23.362], [2.107, 3.893, 18.18], [0.584, 3.67, 16.588], [10.372, 3.769, 23.73], [9.054, 3.677, 19.655], [10.369, 0.272, 23.73], [5.117, 3.771, 23.756], [3.764, 7.2, 19.974], [5.074, 2.024, 21.799], [6.237, 0.292, 20.17], [8.787, 9.075, 17.875], [4.823, 9.052, 19.637], [9.111, 5.272, 14.477], [2.356, 2.016, 21.984], [7.406, 7.375, 18.309], [1.241, 7.268, 22.26], [9.077, 9.022, 23.362], [10.516, 8.957, 16.26], [7.6, 5.522, 21.983], [9.216, 2.256, 14.365], [8.727, 5.742, 18.08], [7.931, 7.272, 23.796], [6.486, 3.773, 22.28], [10.326, 9.022, 21.775], [0.803, 5.686, 18.015], [0.979, 0.083, 20.073], [3.383, 8.976, 18.2], [10.577, 1.852, 15.731], [7.818, 6.853, 14.663], [6.063, 5.457, 18.051], [7.435, 3.79, 18.35], [8.273, 3.85, 16.492], [2.262, 7.227, 18.474], [7.883, 8.624, 13.79], [6.777, 7.171, 16.296], [7.768, 3.617, 14.483], [9.839, 6.78, 12.083], [3.727, 3.671, 19.532], [6.264, 9.156, 18.226], [2.743, 3.838, 12.229], [1.731, 8.108, 15.631], [3.016, 8.888, 13.384], [8.846, 7.34, 19.899], [3.7, 5.326, 13.112], [6.369, 5.155, 14.526], [4.461, 1.898, 14.69], [5.002, 5.66, 16.179], [4.802, 7.387, 12.116], [5.21, 0.124, 14.554]]}, "run_times": ["melt and quench of 2 cells with the learned potential PET-MAD, 64 runs (166 atoms): 2,356 to 4,833 s each on 4 vCPUs (AMD EPYC, Intel Xeon).", "r²SCAN relaxation, 128 runs (166 atoms): 92 to 1,070 s each on 16 vCPUs (AMD EPYC, Intel Xeon).", "HSE06 single point, 4 runs (166 atoms): 469 to 972 s each on 16 vCPUs (AMD EPYC, Intel Xeon)."]}